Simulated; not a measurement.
{"formula": "NiRu3Al4", "space_group": "Pmmm", "property": "electric field gradients and quadrupole couplings", "method": {"name": "r²SCAN", "program": "our DFT code", "known_error": "In our tests on 74 crystals, 83 quadrupole couplings of various elements lay typically 10% from the measured ones, and within 25% four times in five, though small ones can be far off."}, "notes": ["The gradients are for atoms at rest. Vzz is the tensor's principal value of largest size. A coupling is the size of eQVzz/h, for the isotope's tabulated quadrupole moment Q (Stone, IAEA, INDC(NDS)-0833, 2021). A site's number counts its element's sites in the structure's order.", "The gradient at Ni is less sure than the known error says. In our repeats of gradients over 0.3 × 10²¹ V/m² that passed our other checks, our DFT code's and VASP's sizes differed by over a quarter at 17 of 48 sites of Ni and 12 of 44 of Ir, against 4% of all others."], "caution": "Some of these results are doubtful; see the notes after them.", "structure": {"cell": {"a": 3.009, "b": 4.14, "c": 8.295}, "sites": [["Ni", "1a", 0, 0, 0], ["Ru", "1c", 0, 0, 0.5], ["Ru", "2r", 0, 0.5, 0.2397], ["Al", "1f", 0.5, 0.5, 0], ["Al", "1h", 0.5, 0.5, 0.5], ["Al", "2s", 0.5, 0, 0.25]], "relaxed_in": "r²SCAN", "starting_structure": "a calculated one from the Alexandria database"}, "values": {"sites": {"Ni": {"Vzz_1e21_V_per_m2": 1.74, "asymmetry": 0.76, "isotope": "61Ni", "quadrupole_coupling_size_MHz": 6.81, "highest_NQR_line_MHz": 3.71}, "Ru1": {"Vzz_1e21_V_per_m2": -0.48, "asymmetry": 0.92, "isotope": "101Ru", "quadrupole_coupling_size_MHz": 5.39, "highest_NQR_line_MHz": 1.44}, "Ru2": {"Vzz_1e21_V_per_m2": -1.84, "asymmetry": 0.04, "isotope": "101Ru", "quadrupole_coupling_size_MHz": 20.5, "highest_NQR_line_MHz": 6.15}, "Al1": {"Vzz_1e21_V_per_m2": 2.32, "asymmetry": 0.57, "Vzz_axis": "along b", "isotope": "27Al", "quadrupole_coupling_size_MHz": 8.23, "highest_NQR_line_MHz": 2.34}, "Al2": {"Vzz_1e21_V_per_m2": -0.65, "asymmetry": 0.7, "Vzz_axis": "along b", "isotope": "27Al", "quadrupole_coupling_size_MHz": 2.3, "highest_NQR_line_MHz": 0.64}, "Al3": {"Vzz_1e21_V_per_m2": 0.77, "asymmetry": 0.79, "Vzz_axis": "along c", "isotope": "27Al", "quadrupole_coupling_size_MHz": 2.73, "highest_NQR_line_MHz": 0.747}}}, "ground_state": {"method": "r²SCAN", "program": "our DFT code", "energy_above_hull_meV_per_atom": 6, "magnetic_order": "none"}, "notes_on_the_results": {"notes": ["By Löwdin's projections, Al1's p orbital along the axis of Vzz holds 0.73 electrons, and the two across it 0.76 each on average; Al2's p orbital along the axis of Vzz holds 0.71 electrons, and the two across it 0.70 each on average; Al3's p orbital along the axis of Vzz holds 0.73 electrons, and the two across it 0.73 each on average. These counts move charge from anions to cations, so they compare only between sites with like neighbours, and to about 0.03 electron. In our tests an imbalance of under 0.2 electron followed the gradient poorly.", "At Ni, Ru1 and Ru2, a coarser mesh of k-points may change the gradient by up to a quarter, or by 0.04 × 10²¹ V/m² where it is small.", "Where the asymmetry is near 1, Vzz's sign and axis say little."]}, "run_times": {"this_property": ["Our DFT code, r²SCAN single point with electric field gradients, 2 runs (8 atoms): 12 s (1,836 k-points) and 22 s (3,724 k-points) on 16 vCPUs (AMD EPYC).", "Our DFT code, r²SCAN single point (8 atoms, 840 k-points): 29 s on 4 vCPUs (AMD EPYC).", "Together these used 11 vCPU-minutes."]}}